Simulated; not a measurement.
{"formula": "I", "space_group": "Cmce", "property": "sound speeds, the Debye temperature, and rough estimates of the thermal conductivity", "method": {"name": "Christoffel's equation for sound, starting from the crystal as relaxed in rVV10", "program": "VASP 6.6.1", "run_in": "rVV10", "by_quantity": ["Debye temperature, longitudinal speed of sound, transverse speed of sound: rVV10, from the elastic constants"], "in_general": "The elastic constants, from strained cells in the ground state's own method, give the speeds and the Debye temperature. Cahill's model gives the conductivity of a glass, and Slack's formula a rough one for the crystal, with no scattering calculated and the anharmonicity guessed from Poisson's ratio. In our test on 51 measured crystals, with r²SCAN's elastic constants, Slack's was typically off by a factor of 2.6, either way. The ground state's own program gives the stresses. Our own scripts fit the elastic constants to them, and apply the published formulas.", "caveats": ["Its strongest bonds join up in one direction at most, so the forces between its chains, molecules, ions or lone atoms set most of its speeds. Vibrations, which are left out, would soften those forces. Cahill's model counts every atom, and so can be too high for a crystal of stiff molecules."]}, "notes": ["Its strongest bonds join up in one direction at most, so the forces between its chains, molecules, ions or lone atoms set most of its speeds. Vibrations, which are left out, would soften those forces. Cahill's model counts every atom, and so can be too high for a crystal of stiff molecules."], "values": {"longitudinal_sound_speed_of_a_polycrystal_in_km/s": 2.38, "shear_sound_speed_of_a_polycrystal_in_km/s": 1.34, "Debye_mean_of_the_sound_speeds_in_km/s": 1.34, "highest_sound_speed_in_any_direction_in_km/s": 3.57, "lowest_sound_speed_in_any_direction_in_km/s": 0.83, "acoustic_impedance_of_a_polycrystal_in_MRayl": 12.1, "Debye_temperature_from_the_elastic_constants_in_K": 115, "least_lattice_thermal_conductivity_at_300_K_by_Cahill's_model_in_W/(m_K)": 0.23, "lattice_thermal_conductivity_at_300_K_by_Slack's_formula_in_W/(m_K)": 1.1}, "structure": {"cell": {"a": 7.384, "b": 4.598, "c": 9.772}, "sites": [["I", "8f", 0, 0.1722, 0.1222]], "relaxed_in": "rVV10", "starting_structure": "a measured one from the Crystallography Open Database"}, "notes_on_the_results": {"notes": ["Sound, from the elastic constants by VASP's rVV10: in a polycrystal 2.38 km/s lengthwise and 1.34 in shear, from a bulk modulus of 16.5 GPa, a shear modulus of 9.1 GPa and a density of 5.08 g/cm³. Its acoustic impedance is 12.1 MRayl.", "The three waves' speeds in km/s are 2.00, 1.10 and 0.83 along a; 2.46, 2.39 and 1.10 along b; 3.06, 2.46 and 0.83 along c. Over all directions they range from 0.83 to 3.57.", "Debye temperature: 115 K, from a mean speed of 1.34 km/s, which is over the single crystal's directions and weights the slowest waves most.", "Cahill's model gives 0.23 W/(m K) at 300 K for the conductivity that its lattice would have as a glass, which is roughly the least that it could have.", "Slack's formula gives 1.1 W/(m K) at 300 K, for 4 atoms in the primitive cell and a Grüneisen parameter of 1.58, which is only guessed from Poisson's ratio, 0.27. No scattering of phonons was calculated."]}, "run_times": {"this_calculation": ["The learned potential PET-OMat, finite-difference Hessian to precondition DFT's relaxation, 7 runs (4 atoms): 9 to 11 s each on 4 vCPUs (AMD EPYC), summing to 70 s.", "VASP, rVV10 relaxation in a fixed cell for the elastic constants, 7 runs (4 atoms, 288 k-points): from 48 s (2 steps) to 2.5 min (3 steps) on 16 vCPUs, summing to 14 min.", "Together these used 3.9 vCPU-hours."]}}